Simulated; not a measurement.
{"formula": "C30H30Dy2N2O16", "space_group": "P-1", "property": "refractive index and optical absorption", "method": {"name": "r²SCAN+rVV10 by independent particles, moved to HSE06's gap, without excitons, local fields, phonons or spin–orbit coupling", "program": "our DFT code", "known_error": "We have no test with 4f electrons held in the core, and in our tests on 54 other crystals with direct gaps over 1.2 eV, it missed the refractive index measured below the gap by 3% on average."}, "notes": ["The 4f electrons of Dy are held in the core, so every transition from or to them is missing, and the real crystal can absorb light below these onsets.", "Coordinates of k are in the reciprocal axes of the conventional cell.", "The remaining notes are on the crystal's structure and ground state.", "Dy is calculated as trivalent, with its 4f electrons held in the core, so their moment and levels are left out. Its PAW file is pslibrary's, regenerated with an added f projector that was set by agreement with VASP.", "The gap in r²SCAN+rVV10 is usually too narrow, but the 4f levels that are left out, above all Pr's and Tb's, can really lie inside a wide gap, and make the real one narrower still."], "caution": "The crystal's structure or ground state is in some doubt; see the notes after the results.", "structure": {"cell": {"a": 8.576, "b": 10.177, "c": 10.609, "alpha": 62.79, "beta": 70.95, "gamma": 81.84}, "sites": [["N", "2i", 0.1363, 0.2319, 0.2822], ["H", "2i", -0.0108, 0.8718, 0.4887], ["H", "2i", 0.0619, 0.6953, 0.5884], ["H", "2i", 0.0469, 0.3204, 0.8956], ["H", "2i", 0.0703, 0.1435, 0.1633], ["H", "2i", 0.104, 0.8497, 0.6101], ["H", "2i", 0.0784, 0.4093, 0.6112], ["H", "2i", 0.1376, 0.1514, 0.7324], ["H", "2i", 0.1943, 0.0261, 0.2768], ["H", "2i", 0.2391, 0.6355, 0.9697], ["H", "2i", 0.2315, 0.4137, 0.6631], ["H", "2i", 0.2916, 0.9533, 0.891], ["H", "2i", 0.2837, 0.1818, 0.1093], ["H", "2i", 0.3512, 0.3521, 0.1563], ["H", "2i", 0.4649, 0.7436, 0.6999], ["H", "2i", 0.5222, 0.9503, 0.7443], ["Dy", "2i", 0.3684, 0.564, 0.3437], ["C", "2i", 0.0139, 0.7981, 0.5938], ["C", "2i", 0.024, 0.3997, 0.9407], ["C", "2i", 0.078, 0.0848, 0.8494], ["C", "2i", 0.0866, 0.8891, 0.0874], ["C", "2i", 0.1339, 0.5777, 0.9824], ["C", "2i", 0.1578, 0.4764, 0.9233], ["C", "2i", 0.1638, 0.9748, 0.937], ["C", "2i", 0.1797, 0.7668, 0.1774], ["C", "2i", 0.173, 0.1404, 0.2038], ["C", "2i", 0.2419, 0.3326, 0.2525], ["C", "2i", 0.3267, 0.4474, 0.8441], ["C", "2i", 0.4386, 0.7635, 0.444], ["C", "2i", 0.4821, 0.8558, 0.6127], ["C", "2i", 0.4711, 0.8846, 0.4742], ["C", "2i", 0.512, 0.9707, 0.6378], ["O", "2i", 0.1091, 0.6866, 0.314], ["O", "2i", 0.1829, 0.4604, 0.5804], ["O", "2i", 0.2195, 0.4019, 0.3281], ["O", "2i", 0.3272, 0.7437, 0.1167], ["O", "2i", 0.3465, 0.3633, 0.7805], ["O", "2i", 0.3721, 0.7956, 0.3443], ["O", "2i", 0.449, 0.5072, 0.8388], ["O", "2i", 0.4767, 0.6306, 0.5182]], "relaxed_in": "r²SCAN+rVV10", "starting_structure": "a measured one from the Crystallography Open Database"}, "values": {"refractive_index_at_long_wavelengths": 1.72, "electronic_permittivity": 2.95, "refractive_index_at_589_nm": 1.76, "refractive_index_at_589_nm_by_polarisation": {"at 43° from c": 1.73, "nearly perpendicular to the bc plane": 1.75, "at 16° from b": 1.79}, "birefringence_at_long_wavelengths": 0.056, "birefringence_at_589_nm": 0.062, "abbe_number": 25, "onset_of_direct_absorption_at_1_per_μm_eV": 4.43, "onset_above_band_gap_eV": 0.02, "onset_of_direct_absorption_at_10_per_μm_eV": 4.81, "direct_absorption_at_589_nm_per_μm": 0, "efficiency_of_an_ideal_solar_cell_0.5_μm_thick_by_direct_absorption_percent": 0.0}, "ground_state": {"method": "r²SCAN+rVV10", "program": "our DFT code", "energy_above_hull_meV_per_atom": 147, "magnetic_order_without_4f_moments": "none"}, "notes_on_the_results": {"notes": ["Every transition is moved up by 0.91 eV, which makes the least direct gap 4.41 eV, as in HSE06. That is also its band gap.", "The transition across r²SCAN+rVV10's least direct gap, at the zone-boundary point k = (0.5, 0, 0.5), is weak: its Kane energy 2|p|²/m is 0.04 eV, as a mean over polarisations. The first transition at that point whose mean Kane energy is 1 eV or more lies 0.61 eV higher.", "Some polarisation reaches 1 per μm at 4.41 eV, and at 4.69 eV all of them do, a spread of 0.28 eV. The first polarisation lies at 30° from c and the last at 12° from c, 27° apart. In between, the strongest absorption falls back to 1.6 per μm, at 4.51 eV.", "Up to 11 eV, the mean ε₂, smoothed by 0.1 eV, has peaks of 5.1 at 5.0 eV, 3.9 at 6.3 eV, 0.93 at 7.5 eV and 1.9 at 9.8 eV.", "The onsets share the error of HSE06's gap. In our tests on crystals other than halides to which it gave 4 to 6 eV, HSE06 missed 14 measured band gaps by 0.4 eV on average, nearly always too narrow, and 28 edges of absorption by as much, either way.", "The remaining notes are on the crystal's structure and ground state.", "Its volume ends 5% smaller than in the measured structure from which it began."]}, "run_times": {"this_property": ["Our DFT code, HSE06 single point with band energies (80 atoms, 8 k-points, bands at 4 k-points): 5.2 min on 32 vCPUs (AMD EPYC).", "Our DFT code, r²SCAN+rVV10 single point with independent-particle optics (80 atoms, 36 k-points, 339 bands, k·p interpolation between the k-points): 1.8 min on 16 vCPUs (AMD EPYC).", "Our DFT code, r²SCAN+rVV10 single point with independent-particle optics (80 atoms, 36 k-points, 1 k-point for the optics, 130 empty bands): 77 s on 16 vCPUs (AMD EPYC).", "Together these used 3.6 vCPU-hours."]}}